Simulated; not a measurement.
{"material": "amorphous SiO₂/largely crystalline HfO₂ with an oxide layer of 75% Dy and 25% Cs", "family": "dipole layers between amorphous silica and largely crystalline hafnia", "design": {"dopant": "Dy", "codopant": "Cs", "share": 25}, "added_cations_1e14_per_cm2": {"Cs": 1.81, "Dy": 5.44}, "method": "Learned potentials made this structure. NEP89 quenched the two films, and PET-MAD relaxed them, and then, with every mass set to 25 u, melted the middle of the stack at 5000 K, held it at 3200 K for 4.5 ps, cooled it to 1400 K in 9 ps and then to 100 K, and relaxed it. r²SCAN in our DFT code at 500 eV (PAW, Γ point, dipole correction) then relaxed it for up to 12 steps, towards 0.12 eV/Å. Atoms tagged 0 stayed where the potentials put them, and those tagged 2 moved as one body. The undoped stacks' and crystalline oxides' values were calculated beforehand in our DFT code, with the same PAW files. A threshold shift is the vacuum step of a blank, which is the same stack with a layer of HfO₂, less this stack's. The learned potential is poor for open 4f shells, so it melted Y in place of Dy, and only the DFT relaxation tells the two apart. There Dy is trivalent, with its 4f electrons held in the core, so their levels are left out of the gap.", "check_against_measurements": "This method missed its check: for six elements, differences between mean shifts were 0.32 V off, where 0.25 was allowed and predicting no change gives 0.44. That supports a large change's direction, and not its size. The other quantities are unchecked. No measured shift was compared for Cs. Measured with Dy alone, in other stacks: about −0.25 V from a 1 nm cap, of which an unknown share reached the interface (Van Elshocht et al., Journal of Vacuum Science and Technology B 27, 209, 2009).", "limits": "There is no silicon channel, gate metal or fixed charge, and the layer was put at the interface by hand. The potentials have no explicit long-range electrostatics. PET-MAD's energies favour large dipoles more than r²SCAN's do, so it probably exaggerates differences between layers. The slab's free faces can set its gap. The melt's height is fixed by an assumed volume for each oxide, which the added thickness mostly repeats.", "note": "This is one small glass. Its step scatters from glass to glass by 0.6 to 1.2 V, depending on the layer, so only the mean of many is a prediction. A state's shares are as our DFT code divides it among the atoms, and another division would give other shares.", "caution": "Some of these results are doubtful; see the notes after them.", "zero_of_the_shifts": "The blank only adds HfO₂ to HfO₂, which should shift nothing, yet its vacuum step lies 0.26 ± 0.05 V from that of the stack with no layer, for an unknown cause. So the zero of these shifts is unsure by about that much, and those from the blank were mostly more negative than the measured ones.", "threshold_shift_of_all_cells_V": {"mean": -0.76, "standard_error": 0.079, "cells": 125, "mean_from_the_stack_with_no_layer": -0.489}, "r2SCAN": {"vacuum_step_hafnia_less_silica_eV": 0.174, "slab_gap_eV": 3.497, "highest_filled_state_shares": {"Si": 0.0, "O": 0.95, "Hf": 0.03, "Dy": 0.01, "Cs": 0.0}, "lowest_empty_state_shares": {"Si": 0.26, "O": 0.68, "Hf": 0.0, "Dy": 0.02, "Cs": 0.03}, "threshold_shift_V": -2.015, "largest_force_left_eV_per_angstrom": 0.421, "dopants": {"Cs": {"effective_coordination_number": 6.94, "oxygen_bond_angstrom": 3.112, "share_of_its_oxygens_on_Si": 0.67, "share_of_its_oxygens_on_Hf": 0.33}, "Dy": {"effective_coordination_number": 5.02, "oxygen_bond_angstrom": 2.258, "share_of_its_oxygens_on_Si": 0.25, "share_of_its_oxygens_on_Hf": 0.67}}, "Si_O_Si_bridges": 45, "oxygens_on_one_Si": 6, "O_O_bonds": 0}, "structure_from_the_learned_potentials": {"cell_angstrom": [10.5, 10.5, 30.0], "elements": "Si O O O O Si Si O O O Si O Si O O Si Si O Si Si O O O O O O O Si O O Si O O O O O O O Si O Si Si O O Si O Si O O O O Si O O O O Si O O O Si O O Si O O Si O O Si Si Si O O O O Hf O O Hf Hf O O O O O Hf O O O O O Hf O O O Hf O O O O O O Hf O O Hf Hf Hf O O O O O Hf O O Hf Hf Hf O O Hf O O Hf O O O O Hf Hf O O Hf O Hf O Hf Hf O Hf Hf O Dy O Dy Dy O Dy Cs Dy O O Dy O Cs O O O O O", "tags": "111110100100100011010101010011010011110010011010100100100001111001011011112111211211121112121122212211112122121221111112222221212122112222122222111111111111111111", "positions_angstrom": [[8.895, 1.866, 13.078], [4.745, 7.904, 12.211], [2.264, 8.537, 11.535], [7.513, 8.813, 12.066], [9.641, 3.01, 13.924], [1.683, 9.349, 6.117], [9.16, 6.904, 9.805], [3.358, 4.165, 8.713], [4.925, 0.256, 5.875], [8.56, 8.388, 9.831], [9.61, 0.079, 6.301], [5.833, 0.377, 8.341], [3.054, 2.003, 11.719], [0.012, 7.313, 8.993], [5.95, 8.423, 5.545], [5.747, 9.278, 8.611], [8.035, 1.79, 10.201], [2.285, 3.349, 12.209], [7.364, 8.308, 6.389], [5.985, 1.521, 12.215], [2.105, 6.207, 7.96], [0.472, 5.072, 12.997], [8.967, 1.576, 6.123], [9.557, 0.491, 13.617], [4.511, 8.769, 7.666], [5.622, 8.92, 10.145], [7.072, 8.589, 7.973], [4.584, 9.181, 6.072], [8.11, 0.206, 10.355], [2.142, 0.66, 12.115], [1.116, 0.447, 8.422], [4.5, 2.152, 12.517], [8.209, 4.13, 6.814], [3.106, 8.949, 5.394], [9.022, 5.404, 14.793], [2.773, 6.102, 12.525], [6.513, 2.131, 10.767], [5.569, 10.453, 12.277], [8.014, 2.541, 7.045], [8.266, 6.064, 8.714], [8.718, 9.396, 11.016], [0.682, 6.831, 7.589], [0.907, 7.991, 6.51], [10.24, 9.535, 11.592], [5.887, 8.978, 11.734], [1.533, 2.036, 8.407], [9.885, 9.655, 14.654], [8.243, 2.182, 8.617], [1.558, 5.083, 10.421], [2.145, 10.183, 7.429], [6.48, 2.259, 6.638], [1.344, 9.871, 11.375], [10.131, 0.107, 7.859], [10.202, 5.732, 6.933], [7.226, 1.823, 13.232], [7.892, 6.78, 6.22], [8.597, 5.654, 7.164], [3.987, 2.076, 7.447], [8.492, 9.428, 5.982], [9.106, 6.352, 11.289], [1.738, 4.877, 12.033], [3.624, 6.57, 10.125], [9.05, 2.263, 11.433], [5.31, 1.259, 7.079], [0.48, 10.253, 5.423], [3.427, 2.006, 10.142], [3.064, 2.584, 8.645], [1.359, 10.34, 9.855], [5.438, 8.285, 15.981], [2.675, 5.5, 9.28], [3.35, 7.329, 11.575], [10.25, 4.453, 14.375], [2.184, 4.609, 18.672], [0.179, 5.109, 21.04], [1.917, 9.336, 22.792], [0.036, 9.58, 21.023], [0.737, 9.002, 17.663], [10.399, 2.816, 20.008], [8.916, 9.336, 22.791], [3.314, 1.191, 19.013], [5.327, 6.397, 20.348], [3.668, 9.01, 24.605], [4.158, 8.035, 20.385], [3.63, 5.842, 16.076], [9.196, 9.1, 18.725], [1.913, 1.364, 22.591], [4.299, 8.157, 17.53], [3.931, 5.038, 21.028], [3.263, 2.598, 20.536], [5.416, 4.085, 22.791], [6.116, 8.871, 18.45], [8.917, 4.088, 22.794], [5.303, 3.02, 20.814], [6.99, 5.082, 21.0], [3.666, 1.317, 24.545], [0.165, 6.569, 24.556], [3.668, 10.449, 23.074], [8.439, 4.012, 18.246], [7.167, 6.568, 24.55], [1.918, 4.088, 22.789], [4.804, 6.327, 18.355], [7.343, 10.327, 20.916], [5.358, 1.343, 19.564], [5.521, 9.658, 20.148], [0.169, 3.758, 24.604], [6.872, 7.826, 20.638], [5.416, 7.864, 24.181], [0.166, 10.451, 23.075], [6.827, 2.827, 18.089], [7.165, 3.758, 24.606], [5.347, 3.966, 19.107], [0.166, 9.012, 24.604], [8.914, 1.364, 22.594], [3.974, 9.949, 18.383], [3.918, 4.472, 17.599], [5.86, 3.937, 16.622], [1.506, 0.08, 19.02], [8.816, 8.051, 20.454], [8.848, 4.373, 20.249], [8.916, 7.864, 24.182], [8.918, 6.616, 22.597], [3.668, 6.568, 24.553], [5.416, 2.613, 24.18], [5.414, 1.363, 22.594], [0.166, 1.318, 24.547], [1.63, 3.878, 20.363], [7.165, 9.009, 24.605], [3.472, 2.451, 17.512], [5.414, 6.611, 22.597], [9.051, 6.332, 19.484], [8.916, 2.613, 24.18], [1.916, 7.865, 24.185], [7.746, 1.07, 17.866], [7.472, 2.691, 20.225], [0.167, 5.203, 23.082], [5.417, 9.335, 22.789], [3.667, 5.202, 23.08], [7.167, 1.317, 24.552], [1.983, 9.151, 20.514], [7.167, 5.2, 23.079], [1.915, 6.616, 22.6], [1.917, 2.613, 24.177], [7.168, 10.451, 23.078], [3.666, 3.759, 24.605], [8.572, 7.086, 13.456], [1.498, 7.887, 19.161], [9.336, 5.744, 17.164], [8.936, 0.936, 19.824], [3.598, 10.416, 20.956], [7.595, 9.093, 16.943], [6.267, 5.133, 11.057], [5.998, 6.095, 15.62], [0.389, 8.511, 14.05], [2.475, 8.559, 16.568], [1.743, 6.845, 15.343], [0.187, 7.322, 16.731], [3.048, 0.687, 15.215], [6.659, 6.356, 13.635], [7.666, 6.902, 16.756], [0.796, 4.674, 15.566], [10.402, 10.164, 16.112], [8.421, 8.954, 14.802]]}, "structure_after_r2SCAN": {"cell_angstrom": [10.5, 10.5, 30.0], "elements": "Si O O O O Si Si O O O Si O Si O O Si Si O Si Si O O O O O O O Si O O Si O O O O O O O Si O Si Si O O Si O Si O O O O Si O O O O Si O O O Si O O Si O O Si O O Si Si Si O O O O Hf O O Hf Hf O O O O O Hf O O O O O Hf O O O Hf O O O O O O Hf O O Hf Hf Hf O O O O O Hf O O Hf Hf Hf O O Hf O O Hf O O O O Hf Hf O O Hf O Hf O Hf Hf O Hf Hf O Dy O Dy Dy O Dy Cs Dy O O Dy O Cs O O O O O", "tags": "111110100100100011010101010011010011110010011010100100100001111001011011112111211211121112121122212211112122121221111112222221212122112222122222111111111111111111", "positions_angstrom": [[8.915, 1.982, 12.957], [4.678, 7.964, 12.192], [2.261, 8.52, 11.361], [7.476, 8.825, 12.005], [9.698, 3.031, 13.87], [1.683, 9.349, 6.117], [9.147, 6.928, 9.8], [3.358, 4.165, 8.713], [4.925, 0.256, 5.875], [8.524, 8.4, 9.784], [9.61, 0.079, 6.301], [5.833, 0.377, 8.341], [3.058, 2.005, 11.697], [0.012, 7.313, 8.993], [5.95, 8.423, 5.545], [5.747, 9.278, 8.611], [8.015, 1.819, 10.185], [2.298, 3.37, 12.156], [7.364, 8.308, 6.389], [5.983, 1.538, 12.183], [2.105, 6.207, 7.96], [0.447, 5.097, 12.888], [8.967, 1.576, 6.123], [9.667, 0.62, 13.316], [4.511, 8.769, 7.666], [5.606, 8.927, 10.136], [7.072, 8.589, 7.973], [4.584, 9.181, 6.072], [8.167, 0.25, 10.377], [2.165, 0.666, 12.087], [1.116, 0.447, 8.422], [4.508, 2.18, 12.482], [8.209, 4.13, 6.814], [3.106, 8.949, 5.394], [8.874, 5.334, 14.564], [2.743, 6.133, 12.475], [6.474, 2.101, 10.707], [5.569, 10.474, 12.264], [8.014, 2.541, 7.045], [8.266, 6.064, 8.714], [8.698, 9.387, 10.988], [0.682, 6.831, 7.589], [0.907, 7.991, 6.51], [10.217, 9.413, 11.527], [5.858, 8.987, 11.73], [1.533, 2.036, 8.407], [10.093, 9.859, 14.358], [8.243, 2.182, 8.617], [1.535, 5.096, 10.378], [2.145, 10.183, 7.429], [6.48, 2.259, 6.638], [1.316, 9.849, 11.423], [10.131, 0.107, 7.859], [10.202, 5.732, 6.933], [7.249, 1.866, 13.168], [7.892, 6.78, 6.22], [8.597, 5.654, 7.164], [3.987, 2.076, 7.447], [8.492, 9.428, 5.982], [9.074, 6.38, 11.278], [1.738, 4.886, 11.984], [3.652, 6.544, 10.097], [9.011, 2.442, 11.338], [5.31, 1.259, 7.079], [0.48, 10.253, 5.423], [3.448, 1.997, 10.121], [3.064, 2.584, 8.645], [1.288, 10.391, 9.888], [5.332, 8.462, 15.572], [2.675, 5.5, 9.28], [3.338, 7.343, 11.517], [10.205, 4.513, 14.259], [2.123, 4.855, 18.261], [0.051, 5.348, 20.566], [1.782, 9.616, 22.321], [-0.059, 10.213, 20.557], [0.569, 9.083, 17.353], [10.325, 3.037, 19.577], [8.78, 9.616, 22.32], [3.237, 1.375, 18.597], [5.229, 6.547, 19.825], [3.532, 9.29, 24.134], [4.085, 8.236, 19.586], [3.54, 5.83, 15.595], [9.063, 9.301, 18.299], [1.777, 1.644, 22.12], [4.326, 8.38, 17.243], [3.762, 5.341, 20.552], [3.182, 2.828, 20.09], [5.281, 4.364, 22.32], [6.182, 9.074, 18.037], [8.782, 4.368, 22.323], [5.239, 3.234, 20.393], [6.831, 5.25, 20.529], [3.53, 1.597, 24.074], [0.03, 6.849, 24.085], [3.532, 10.729, 22.603], [8.342, 4.167, 17.826], [7.031, 6.848, 24.079], [1.782, 4.368, 22.318], [4.891, 6.46, 17.786], [7.254, 10.524, 20.459], [5.283, 1.561, 19.172], [5.463, 9.903, 19.672], [0.034, 4.038, 24.133], [6.732, 7.999, 20.228], [5.281, 8.144, 23.71], [0.03, 10.731, 22.604], [6.742, 2.974, 17.666], [7.03, 4.038, 24.135], [5.23, 4.144, 18.67], [0.03, 9.292, 24.133], [8.779, 1.644, 22.123], [4.1, 10.304, 17.8], [3.807, 4.568, 17.163], [5.773, 4.04, 16.202], [1.55, 0.126, 18.495], [8.643, 8.206, 20.007], [8.742, 4.542, 19.817], [8.78, 8.144, 23.711], [8.782, 6.895, 22.126], [3.532, 6.848, 24.082], [5.28, 2.892, 23.709], [5.278, 1.643, 22.124], [0.03, 1.598, 24.076], [1.549, 4.132, 19.951], [7.029, 9.289, 24.134], [3.325, 2.601, 17.062], [5.279, 6.891, 22.126], [8.82, 6.505, 19.034], [8.781, 2.893, 23.709], [1.78, 8.145, 23.714], [7.656, 1.234, 17.413], [7.386, 2.871, 19.806], [0.031, 5.483, 22.611], [5.282, 9.614, 22.318], [3.532, 5.482, 22.609], [7.032, 1.597, 24.081], [1.763, 9.403, 20.148], [7.032, 5.48, 22.608], [1.78, 6.895, 22.129], [1.781, 2.893, 23.706], [7.032, 10.731, 22.607], [3.531, 4.039, 24.134], [8.42, 7.096, 13.396], [0.908, 8.064, 19.076], [9.238, 5.932, 16.804], [8.878, 1.141, 19.437], [3.491, 10.57, 20.472], [7.586, 9.343, 16.486], [6.259, 5.085, 10.895], [5.841, 6.215, 15.34], [0.856, 9.015, 13.769], [2.409, 8.501, 16.498], [1.773, 6.98, 15.052], [0.049, 7.529, 16.214], [3.22, 0.556, 14.966], [6.517, 6.388, 13.329], [7.656, 7.136, 16.134], [0.684, 4.884, 15.459], [10.408, 10.376, 15.859], [8.685, 9.057, 14.423]]}, "notes_on_the_results": {"known_limit": "Where our DFT code holds a lanthanide's 4f shell in the core, it uses pslibrary's PAW files with an added f projector. That projector was set by agreement with VASP, so a repeat in VASP isn't wholly independent. "}, "run_times": ["melt and quench of 2 cells with the learned potential PET-MAD, 64 runs (162 atoms): 1,912 to 5,877 s each on 4 vCPUs (AMD EPYC, Intel Xeon).", "r²SCAN relaxation in our DFT code, 126 runs (162 atoms): 134 to 1,678 s each on 16 vCPUs (AMD EPYC, Intel Xeon).", "HSE06 single point in our DFT code, 4 runs (162 atoms): 499 to 772 s each on 16 vCPUs (AMD EPYC)."]}